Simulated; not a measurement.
{"formula": "Bi3PdO7", "space_group": "C222_1", "property": "surface energy and work function", "of": {"face": "(0 0 1)", "terminations": ["2 O, with BiPd at 0.24 Å beneath it as cut", "Bi2O3, with 2 O at 1.64 Å beneath it as cut"]}, "method": {"name": "r²SCAN on a slab", "program": "dft", "known_error": "In our r²SCAN tests, work functions were 0.2 eV too low on average and up to 0.7 (37 faces of 16 crystals), and five elements' mean surface energies within 21% of measurement; compounds' are untested."}, "notes": ["The surface stress is rough: in our test on one face of a metal, it went from 0.8 to 1.9 N/m with the mesh and the thickness.", "The cut breaks 14.7 Bi–O (2.27 to 2.47 Å) and 2.4 Pd–O (2.02 Å) bonds per nm², for the two new faces together.", "The slab's two sides differ, so its energy and stress are their means, and any pair of numbers is in the order of the terminations.", "The slab is bare and stoichiometric. A learned potential (PET-OMat) chose its cut and starting positions, from which r²SCAN relaxed it, with its middle held. A reconstruction may have been missed, and no other thickness was tried.", "The values leave out spin–orbit coupling."], "structure": {"cell": {"a": 7.778, "b": 10.531, "c": 7.53}, "sites": [["Bi", "4a", 0.0348, 0, 0], ["Bi", "8c", 0.2335, 0.2683, 0.7585], ["Pd", "4a", 0.4986, 0, 0], ["O", "4b", 0, 0.1368, 0.25], ["O", "4b", 0, 0.5684, 0.25], ["O", "4b", 0, 0.8546, 0.25], ["O", "8c", 0.1822, 0.369, 0.0334], ["O", "8c", 0.2013, 0.3777, 0.4699]], "relaxed_in": "r²SCAN", "starting_structure": "a calculated one from the Alexandria database", "slab": {"atoms": 44, "thickness_A": 15.1, "surface_cell": {"a": 6.55, "b": 6.55, "gamma": 107.1}}}, "values": {"mean_surface_energy_J_per_m2": 0.61, "work_function_eV": [5.38, 4.83], "mean_tensile_surface_stress_averaged_over_directions_N_per_m": 1.0, "outer_atoms_move_out_from_slab_middle_A": [{"O": -0.14}, {"Bi": -0.08, "O": {"least": -0.27, "greatest": 0.0}}]}, "ground_state": {"method": "r²SCAN", "program": "dft", "energy_above_hull_meV_per_atom": 62, "magnetic_order": "none"}, "run_times": {"this_property": ["The learned potential PET-OMat, first guess at the structure, which DFT may not use (22 atoms): 8 s on 4 vCPUs (Intel Xeon).", "The learned potential PET-OMat, screening and relaxations of candidate slabs, 4 runs: from 1.9 min (at most 112 atoms, 1 face) to 12 min (at most 112 atoms, 13 faces) on 16 vCPUs (AMD EPYC), summing to 22 min.", "r²SCAN relaxation in a fixed cell, 4 runs (cell with vacuum): from 96 s (44 atoms, 36 k-points, 6 steps) to 3.7 min (66 atoms, 24 k-points, 10 steps) on 16 vCPUs (AMD EPYC), summing to 11 min.", "r²SCAN single point, 7 runs: from 41 s (22 atoms, 9×9×9 k-mesh) to 3.0 min (66 atoms, 54 k-points, cell with vacuum) on 16 vCPUs (AMD EPYC), summing to 13 min.", "Together these used 12 vCPU-hours.", "These runs were for 4 cuts of its faces together."]}}